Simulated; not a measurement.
{"formula": "C16H14K2N6O5", "space_group": "C2", "property": "Pockels effect", "method": {"name": "r²SCAN perturbation theory for χ⁽²⁾, the Raman tensors and the Born charges, and r²SCAN+rVV10 finite displacements for the vibrations at Γ, in a clamped cell at 0 K and at low optical frequency", "program": "The DFT code, with our own scripts for combining those by Veithen, Gonze and Ghosez's formula", "known_error": "The error of these figures isn't known, since our tests against measurement counted no such run."}, "notes": ["The groups that contain hydrogen are held in one orientation here. In a real crystal such groups often turn or are disordered, which can average their share of the effect away.", "The remaining notes are on the crystal's structure and ground state.", "The gap in r²SCAN+rVV10 is typically 20 to 30% too narrow, by our tests."], "values": {"largest_r_pm_per_V": null, "largest_n3r_pm_per_V": null, "largest_n3r_over_the_permittivity_along_the_field_pm_per_V": null}, "structure": {"cell": {"a": 11.877, "b": 4.532, "c": 17.212, "beta": 106.69}, "sites": [["K", "4c", 0.1185, -0.0122, 0.9302], ["C", "4c", 0.0072, 0.7116, 0.3872], ["C", "4c", 0.0297, 0.8861, 0.3263], ["C", "4c", 0.0978, 0.5344, 0.4312], ["C", "4c", 0.1403, 0.8798, 0.312], ["C", "4c", 0.1925, 0.9543, 0.1283], ["C", "4c", 0.212, 0.1414, 0.2056], ["C", "4c", 0.2085, 0.5306, 0.4161], ["C", "4c", 0.2326, 0.7027, 0.3564], ["O", "2a", 0, 0.3696, 0], ["O", "4c", 0.1082, 0.7758, 0.1118], ["O", "4c", 0.2365, 0.5003, 0.9119], ["N", "4c", 0.021, 0.1909, 0.228], ["N", "4c", 0.0404, 0.0805, 0.7274], ["N", "4c", 0.1301, 0.0757, 0.2508], ["H", "4c", 0.0485, 0.5034, 0.0409], ["H", "4c", 0.0779, 0.7132, 0.6014], ["H", "4c", 0.0848, 0.3916, 0.4784], ["H", "4c", 0.2024, 0.374, 0.1886], ["H", "4c", 0.1835, 0.1964, 0.6567], ["H", "4c", 0.1987, 0.6042, 0.7557], ["H", "4c", 0.2239, 0.8877, 0.547]], "relaxed_in": "r²SCAN+rVV10", "starting_structure": "a measured one from the Crystallography Open Database"}, "ground_state": {"method": "r²SCAN+rVV10", "program": "dft", "energy_above_hull_meV_per_atom": 212, "magnetic_order": "none"}, "notes_on_the_results": {"notes": ["This run failed a check, so its figures are only in these notes, as calculated, and aren't given as values. The polar vibrations' springs are so weak, above all that of the one at 39 cm⁻¹, that an error of 0.06 eV/Å² in the force constants could change the result by more than a quarter. That vibration's kinetic energy is 37% C, 23% K, 21% N and 16% O. The polar vibrations' springs are so weak, above all that of the one at 79 cm⁻¹, that an error of 0.06 eV/Å² in the force constants could change the result by more than a quarter. That vibration's kinetic energy is 68% C, 14% N and 12% H.", "The electrons' response keeps r²SCAN's own gap, which is about 3.3 eV on its k-mesh, though a mesh can miss the band edges. The cell is clamped, as above its acoustic resonances, so the part that a piezoelectric strain adds is left out.", "r in pm/V, with its electrons' and its ions' parts in brackets, and x along a, y along b and z normal to both: r₅₂ = −0.73 (+0.02, −0.75), r₆₃ = −0.70 (0.00, −0.70), r₂₂ = +0.54 (+0.30, +0.24), r₆₁ = +0.37 (+0.30, +0.06), r₁₂ = +0.31 (+0.27, +0.05), r₃₂ = −0.28 (+0.08, −0.35), and the other independent entries are smaller.", "The largest coefficient for any polarisation of the light and direction of the field is 1.03 pm/V, for light polarised at θ = 70° from z and φ = 135° from x, and a field at θ = 47° from z and φ = 115° from x. The clamped permittivity along that field is 3.95.", "Of that coefficient, taken as positive, the electrons give +0.27 pm/V and the ions +0.76. The ions' largest parts come from the vibrations at 90 cm⁻¹ (+0.54 pm/V, with its kinetic energy 28% on K, 28% on C, 24% on N and 12% on O) and 115 cm⁻¹ (+0.35 pm/V, with 32% on O, 30% on C, 19% on N and 14% on K). With the force constants stiffer by an assumed error of 0.06 eV/Å², the largest r would be about 0.93 pm/V. With them as much softer, it could change far more.", "The electrons' refractive index n at low frequency is 1.575 for light polarised along b; 1.621 at θ = 32° from z and φ = 0° from x; 1.711 at θ = 58° from z and φ = 180° from x (x lies along a, and z is normal to a and b). A field E changes the refractive index n by −n³rE/2.", "The product n³r reaches 4.69 pm/V, for about the same light and field as r.", "The ratio of n³r to the clamped permittivity along the field reaches 1.21 pm/V, for light polarised at θ = 64° from z and φ = 144° from x, and a field at θ = 55° from z and φ = 103° from x. There n is 1.670, the clamped permittivity is 3.83, and r is 1.00 pm/V, of which the electrons give +0.25 pm/V and the ions +0.75. The ions' largest parts come from the vibrations at 90 cm⁻¹ (+0.37 pm/V, with its kinetic energy 28% on K, 28% on C, 24% on N and 12% on O) and 79 cm⁻¹ (+0.28 pm/V, with 68% on C, 14% on N and 12% on H). With the force constants stiffer by an assumed error of 0.06 eV/Å², the r in the largest n³r over the permittivity would be about 0.87 pm/V. With them as much softer, it could change far more.", "The remaining notes are on the crystal's structure and ground state.", "Its volume ends 7% smaller than in the measured structure from which it began. The calculation leaves out thermal and zero-point expansion."]}, "run_times": {"this_property": ["r²SCAN DFPT Raman tensors and χ⁽²⁾ with their ground state (43 atoms, 16 k-points, further k-points of its own for the field's response): 3.1 min on 16 vCPUs (Intel Xeon).", "r²SCAN+rVV10 finite-difference Γ-point phonons with their ground state (43 atoms, 25 k-points): 17 min on 16 vCPUs (Intel Xeon).", "r²SCAN DFPT permittivity and Born charges with their ground state (43 atoms, 25 k-points, further k-points of its own for the field's response): 15 s on 16 vCPUs (AMD EPYC).", "Together these used 5.4 vCPU-hours."]}}